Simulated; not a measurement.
{"formula": "Ag2AuSiTe4", "space_group": "I-42m", "property": "optical response and colour of a metal", "method": {"name": "r²SCAN+rVV10", "program": "dft", "known_error": "In our tests on 21 metals, its reflectance near 633 nm missed the measured one by 4 percentage points in the median, but by 19 to 28 in copper, TiN and AuAl₂, and in an earlier test by 38 in VN."}, "notes": ["The spectrum is that of independent particles, without local fields or spin–orbit coupling. The free electrons' damping isn't calculated, but taken as 0.1 eV. The transitions between bands are smeared by 0.1 eV, and their lifetimes, which would smooth peaks and dips, are left out.", "A reflectance is a flat surface's at normal incidence, and the colour is that of its mirror reflection in daylight. They and ε are means over polarisations. The film is free-standing and has that mean ε, and the sunlight is AM1.5G. The sphere is far smaller than the wavelength, and a value for a range is a mean over photon energy. The dip is the lowest clear local minimum from 390 to 750 nm, and its place is only rough.", "r²SCAN+rVV10 puts the filled d bands of Ag too high, so any transitions from them begin too low, in a true metal by some tenths of an eV.", "The lowest plasmon is taken as the first energy at which ε₁ rises through zero with an ε₂ under 2, or under 5 if that zero is sharp. The strongest peak of energy loss can lie far higher. Over 8 eV ε₁ often grazes zero, so the plasmon can be many eV wide, and another zero could have counted. Its energy hasn't been tested against measurement."], "values": {"unscreened_plasma_energy_of_free_electrons_eV": 2.67, "least_unscreened_plasma_energy_over_polarisations_eV": 2.55, "polarisation_of_plasmon_and_onset": "none, as they are those of the mean ε", "lowest_plasmon_eV": 13.4, "interband_onset_eV": null, "reflectance_percent": {"450 nm": 30, "550 nm": 28, "633 nm": 29, "650 nm": 29}, "permittivity_at_633_nm": {"ε1": 8.0, "ε2": 6.0}, "dip_in_reflectance": {"wavelength_nm": 490, "reflectance_percent": 25}, "interband_ε2": {"0.5 eV": 16, "0.75 eV": 13, "1 eV": 5.2, "1.25 eV": 3.1, "1.5 eV": 2.0, "2 eV": 6.2, "3 eV": 7.4, "5 eV": 9.0}, "colour_CIELAB": {"L*": 60, "a*": 4, "b*": -1, "C*": 4}, "sunlight_absorbed_by_an_opaque_piece_percent": 68, "daylight_through_a_10_nm_film_percent": 53, "width_of_hyperbolic_range_eV": 0.0, "absorption_of_a_small_sphere_in_water_um2_per_um3": {"400 to 700 nm": 10, "700 to 1350 nm": 10}, "mean_interband_ε2_from_800_to_2500_nm": 7.7}, "structure": {"cell": {"a": 6.145, "c": 12.541}, "sites": [["Ag", "4d", 0, 0.5, 0.25], ["Au", "2a", 0, 0, 0], ["Si", "2b", 0, 0, 0.5], ["Te", "8i", 0.2375, 0.2375, 0.3821]], "relaxed_in": "r²SCAN+rVV10", "starting_structure": "a calculated one from the Alexandria database"}, "ground_state": {"method": "r²SCAN+rVV10", "program": "dft", "energy_above_hull_meV_per_atom": 61, "magnetic_order": "none"}, "notes_on_the_results": {"notes": ["The free electrons' plasma energy is 2.67 eV (2.7 across c and 2.5 along c). The mean ε₁ first rises through zero at 1.17 eV, but with an ε₂ of 4.4 that is too damped to count as a plasmon. With such a loss a zero counts only if its width is under a fifth of its energy, and this one's width is 0.67 eV. The lowest zero that is sharp, or has little loss, is the plasmon at 13.40 eV.", "Up to 8 eV, the mean ε₂ of the transitions between bands has local peaks of 6.7 at 2.1 eV and 11 at 4.0 eV. It is already over 1 at 0.3 eV, the lowest energy that is looked at, so no onset is given. A clear window, in which it stays under 1 just above the plasmon, is looked for only where the plasmon lies under 5 eV.", "Between 0.5 and 5 eV, a small sphere of it in water absorbs with its most prominent peak at 1.05 eV, where its cross-section for each volume is 19 μm² per μm³ and ε is −1.9 + 4.7i. By 5 eV that cross-section has risen further, to 42. The sphere's plasmon needs ε₁ near −3.5 and a small ε₂.", "From 5.42 eV to 5.58 eV, ε₁ is negative for one polarisation and positive for another. But to count as hyperbolic it has to be larger in size than ε₂ in both, and no such range is 0.05 eV wide. Within that stretch it comes nearest at 5.50 eV, where ε is −0.69 + 8.8i across c and 0.75 + 9.2i along c."]}, "run_times": {"this_property": ["r²SCAN+rVV10 single point with independent-particle optics (8 atoms, 245 k-points, 128 bands, k·p interpolation between the k-points): 1.7 min on 4 vCPUs (AMD EPYC)."]}}